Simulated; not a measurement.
{"formula": "Ca3WO6", "space_group": "P2_1/c", "property": "point defect", "of": {"defect": "La on Ca's site", "site": ["Ca", "4e", 0.2265, 0.0586, 0.7431]}, "method": {"name": "HSE06 supercell at one k-point, with the atoms relaxed from where r²SCAN left them after a search in PBEsol, and corrected for its size, with r²SCAN's changes of energy in a larger supercell of 200 atoms", "program": "VASP 6.6.1, with our DFT code for the band gap and the permittivities, and pydefect 0.10.1 for the correction", "known_error": "Twenty donors' levels were 0.13 eV from measured ones on average, but the eight deeper than 0.1 eV were 0.3 off and the worst 1.2; those tests had no larger supercell and no relaxation in the hybrid."}, "notes": ["Only the nearest neighbours are listed, so longer bonds may be left out. An element's sites are numbered in the order in which the structure lists them.", "In such a compound of W, HSE06's gap may be too wide as well as too narrow, and the levels' depths err with it.", "The remaining notes are on the crystal's structure and ground state.", "A real form can lie above another if it is made at high pressure or temperature. DFT can also misrank two forms, as r²SCAN puts rutile above anatase, and hcp Co above bcc.", "In a wide-gap oxide of Ti, V, Nb, Ta, Mo or W, the gap in r²SCAN is typically 0 to 15% below the measured edge of absorption, by our tests."], "caution": "Some of these results are doubtful; see the notes after them.", "values": {"host_band_gap_eV": 4.74, "stable_charges": [1, 0], "further_charges_may_be_stable": true, "transition_levels": [{"charges": "+1/0", "above_valence_band_eV": 4.24, "below_conduction_band_eV": 0.5}], "capture_of_a_carrier": {"charge_before": 0, "captures": "hole", "zero_phonon_line_eV": 4.24, "relaxation_energy_eV": 0.94, "mean_phonon_energy_meV": 84, "huang_rhys_factor": 11.3, "classical_barrier_to_nonradiative_capture_eV": 2.89, "emission_peak_if_radiative_eV": 3.3, "emission_width_at_300_K_eV": 0.69}}, "structure": {"cell": {"a": 5.527, "b": 5.814, "c": 9.693, "beta": 124.47}, "sites": [["Ca", "2a", 0, 0, 0], ["Ca", "4e", 0.2265, 0.0586, 0.7431], ["W", "2d", 0.5, 0, 0.5], ["O", "4e", 0.1658, 0.1755, 0.4496], ["O", "4e", 0.2609, 0.7251, 0.4279], ["O", "4e", 0.3912, 0.0545, 0.2753]], "relaxed_in": "r²SCAN", "starting_structure": "a measured one from the Crystallography Open Database"}, "ground_state": {"method": "r²SCAN", "program": "our DFT code", "energy_above_hull_meV_per_atom": 8, "magnetic_order": "none"}, "notes_on_the_results": {"notes": ["Charges from +1 to −1 were calculated, in a supercell of 80 atoms whose images lie 11.1 Å apart. There, at one mean-value k-point, away from Γ, VASP relaxed 32 defect structures with PBEsol, and then, with r²SCAN, the best at each charge that the defect held. A relaxation stops, often at its first step in the second functional, once it is predicted to gain under 4 meV more in the first or 8 meV in the second, and that gain is counted. One that runs out of steps may have up to 50 meV left. The size correction (after Kumagai and Oba) uses a static permittivity of 19 to 33 by axis. Each of two sites of Ca had its own search through the charges. The numbers here are for the site Ca2, on which the defect costs least in r²SCAN, to within 0.05 eV, at a charge of 0.", "VASP then relaxed the perfect cell and three of the defect's structures in HSE06, on the same lattice. The perfect cell's atoms moved by up to 0.01 Å, which gained 0.07 eV, and the defect's structures were given the same moves beforehand. The valence-band top is the perfect cell's highest level, moved by r²SCAN's step from its k-point to the true top. The gap of 4.74 eV is HSE06's by our DFT code on r²SCAN's structure, plus the 0.06 eV by which relaxing widened it at the cell's k-point. These values leave out spin–orbit coupling, which narrows the ground state's gap by 0.07 eV.", "With r²SCAN, VASP also relaxed the states that are stable or nearly so in a larger supercell, of 200 atoms whose images lie 14.8 Å apart, and corrected them likewise. That changed their energies by −0.01 eV at +1 and +0.03 eV at 0. HSE06 wasn't run in that cell, and its energies at those charges are given the same changes.", "As the Fermi level rises through the gap, the defect's charge goes from +1 to 0. (+1/0) lies 4.24 eV above the valence-band top and 0.50 eV below the conduction-band bottom. No negative state was found to be stable in the gap (but no starting structure put a second electron into the first one's distortion).", "Counting from the valence-band top, the study from r²SCAN's energies, in HSE06's gap of 4.68 eV on r²SCAN's structure, has (+1/0) at 3.94 eV. That study's energy at a charge of 0 isn't plain r²SCAN's, whose self-interaction tends to spread a carrier. The trapped electron's energy is taken from its orbital, as calculated in the same structure without that carrier.", "At a charge of +1, it has 8 O at 2.35 to 2.84 Å, where Ca had 8 O at 2.31 to 2.99 Å. At a charge of 0, with one unpaired electron and 82% of the atoms' spin on one W, it has 8 O at 2.36 to 2.75 Å, where Ca had 7 O at 2.31 to 2.76 Å.", "The defect's own relaxation in HSE06 gained 0.02 eV at +1 and 0.02 eV at 0. With self-interaction taken out, the study in r²SCAN traps an electron 0.74 eV from the conduction-band bottom, at a charge of 0. Methods can differ by half an eV or more on such a carrier, even on one structure.", "At a charge of 0 the defect can capture a hole from the valence-band top, which frees 4.24 eV. The atoms then move, by 1.9 amu^½ Å in mass-weighted distance, and give 0.94 eV to phonons, so the emission peaks at 3.30 eV. Of that relaxation, 0.33 eV is the correction for the cell's size, mostly for the ions' polarisation beyond it. The motion and its forces are only those within the cell. By the forces that set off that motion, the phonons' mean energy is 84 meV, and so the Huang–Rhys factor is 11. That makes the band 0.66 eV wide at half its height in the cold, and 0.69 eV at 300 K. The two states' parabolas cross 2.9 eV up, which is the classical barrier to capture without light. Any error in HSE06's gap passes into these energies. Stiff modes rule the phonons' mean energy, so the Huang–Rhys factor is a lower bound. In our one test, HSE06 put the emission of C in GaN 0.6 eV too low.", "Where La has a partly filled d or f shell, its levels are less sure, since its starting structures and spins come from semilocal functionals, and a hybrid too can misplace such a shell. At a charge of −1 the extra electrons spread widely from each of the search's usual starting structures that settled in PBEsol, whose conduction band lies too low. So four distorted starting structures were relaxed again at a k-point where that band lies 0.12 eV higher. None gave a settled structure with those electrons localised in the gap. A DX centre isn't ruled out.", "The levels on the other site are only for information, and are from r²SCAN's energies in the first supercell, counted from HSE06's valence-band top. On Ca1 it costs 0.81 eV more in mid-gap, and has (+1/0) at 4.04 eV.", "The remaining notes are on the crystal's structure and ground state.", "The crystal lies 8 meV per atom above another structure of this formula, one from the Materials Project in space group R-3."]}, "run_times": {"this_property": ["Our DFT code, r²SCAN single point (20 atoms, 36 k-points): 11 s on 4 vCPUs (Intel Xeon Platinum 8488C).", "Our DFT code, HSE06 single point with band energies (20 atoms, 24 k-points, bands at 6 k-points): 92 s on 16 vCPUs (Intel Xeon).", "Our DFT code, r²SCAN single point with band energies (20 atoms, 72 k-points, bands at 4 k-points): 17 s on 4 vCPUs (Intel Xeon).", "Our DFT code, r²SCAN DFPT Γ-point phonons, permittivity and Born charges with their ground state (20 atoms, 36 k-points, further k-points of its own for the field's response): 55 s on 16 vCPUs (AMD EPYC).", "pydefect, finite-size charge corrections, 50 runs: 1 to 4 s each on 4 vCPUs, summing to 1.8 min.", "Its runs, timed or not, include those on the perfect crystal, and the semilocal search for the defect's structures."]}}